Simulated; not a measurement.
{"conductor": "Rh (fcc)", "boundary": "Σ11 (113)[1-10] symmetric tilt boundary", "disorientation_deg": 50.5, "series": ["The resistance of grain boundaries in Rh (fcc): symmetric tilt about [1-10]", "The resistance of grain boundaries in Rh (fcc): symmetric tilt about [11-2]", "The resistance of grain boundaries in Rh (fcc): the misorientation of the (113) twin, on other planes through [1-10]", "The resistance of the Σ11 (113)[1-10] symmetric tilt boundary in cubic conductors"], "method": "Landauer transmission at zero bias between two semi-infinite perfect crystals, from plane-wave PAW DFT in our DFT code, in r²SCAN, PBEsol and LAK (the meta-GGA of Lebeda, Aschebrock and Kümmel), all on one structure. The junction's potential comes from a slab of 45 atoms, with about 15 Å or more of each crystal, k-points that span 38 Å or more, a Gaussian smearing of 0.1 eV and no search for lower electronic states. The program then solved that slab again with Fermi–Dirac occupations at 300 K, on k-points that it chose for an error of 1% in the resistance (177 inequivalent ones in r²SCAN, where the table of runs counts the first run's). Each crystal's potential comes from a bulk run of its own. The plane waves fade out smoothly around 450 eV in r²SCAN, 360 eV in PBEsol and 570 eV in LAK. The conductance per area, G, is averaged over the electrons' energies at 300 K, with the atoms at rest, and is summed over 834 inequivalent k-points in r²SCAN, which the program refined. With G₁ and G₂ the perfect crystals' ballistic conductances, the specific resistance is 1/G − (1/G₁ + 1/G₂)/2, a formula that takes the arriving electrons' directions to be randomised. 1 fΩ m² is 10⁻¹⁵ Ω m².", "structure_found_by": "The clean boundary is flat, ordered and at 0 K. 3,020 trials on interatomic potentials, ranked by the learned potential PET-MAD, proposed its forms. r²SCAN relaxed the best in a periodic bicrystal, whose boundaries are about 14 Å apart, and this is the lowest that ended soundly, or the simplest that ties with it. It was then set between two perfect crystals at r²SCAN's lattice, which were held at the offset of that bicrystal's grains, and r²SCAN relaxed the 22 Å between them again, in a slab with about 7 Å or more of each.", "tests": "On 15 ordered grain boundaries in 11 conductors, 25 Å of each crystal in the slab changed the resistance by at most 0.5%. Relaxing a region about 10 Å thicker around each of those boundaries changed its resistance by at most 2%. As a second code, SIESTA with TBtrans repeated 200 of our smaller ordered boundaries in PBEsol, on the same structures and by the same formula. Of those, 95 had a guest, and 183 were drawn at random. It gave no result on 2 more. Our DFT code's whole resistance differed from SIESTA's by a median 1.3%, and by at most 20%.", "lab_check": "This method missed its lab check. As a share of what measured polycrystals show for each boundary crossed, which is itself uncertain by up to twofold, the median resistance of clean coincidence boundaries was about 90% in Al, 20% in Cu and 20% in Ni. Against less certain measurements it was about 50% in Au and 80% in Mo. Aluminium's coherent twin resisted 9 times as much as in its one measurement, in each of two programs. Earlier studies by this method missed too, as real boundaries in bulk metals resisted more than the calculated ones.", "results": {"r²SCAN": {"specific_resistance_fOhm_m2": 0.194, "conductance_per_fOhm_m2": 1.618, "perfect_crystal's_ballistic_conductance_per_fOhm_m2": 2.36, "percent_of_channels_reflected": 31.4, "program's_estimate_of_the_k_sum's_error_in_the_conductance_percent": 0.7}, "PBEsol": {"specific_resistance_fOhm_m2": 0.201, "conductance_per_fOhm_m2": 1.593, "perfect_crystal's_ballistic_conductance_per_fOhm_m2": 2.34, "percent_of_channels_reflected": 32.1, "program's_estimate_of_the_k_sum's_error_in_the_conductance_percent": 0.7}, "LAK": {"specific_resistance_fOhm_m2": 0.186, "conductance_per_fOhm_m2": 1.652, "perfect_crystal's_ballistic_conductance_per_fOhm_m2": 2.38, "percent_of_channels_reflected": 30.7, "program's_estimate_of_the_k_sum's_error_in_the_conductance_percent": 0.6}}, "range_across_methods_as_percent_of_their_mean": 7.9, "resistivity_that_one_such_boundary_across_a_line_every_10_nm_would_add_uOhm_cm": {"r²SCAN": 1.94, "PBEsol": 2.01, "LAK": 1.86}, "copper_calculated_likewise": {"boundary": "Σ11 (113)[1-10] symmetric tilt boundary", "specific_resistance_fOhm_m2": {"r²SCAN": 0.065, "PBEsol": 0.065, "LAK": 0.067}, "this_boundary's_over_that": {"r²SCAN": 3.0, "PBEsol": 3.1, "LAK": 2.8}}, "the_boundary": {"about": "In r²SCAN, for the clean boundary in the periodic bicrystal. A bond joins atoms within 3.24 Å. An atom is disturbed if its neighbours lie, as a root mean square, over a tenth of the shortest bond from their places in either grain.", "lattice_constants_A": [3.801, 3.801, 3.801], "energy_J_m2": 0.515, "excess_volume_A3_per_A2": 0.12, "repeat's_area_A2": 12.0, "the_boundary's_plane_is": "a mirror", "disturbed_atoms_per_nm2": 25.0, "net_bonds_missing_per_nm2": 8.3, "shortest_distances_A": {"bicrystal": {"Rh–Rh": 2.53}, "bulk": {"Rh–Rh": 2.69}}}, "its_electrons": {"method": "r²SCAN", "percent_reflected_at_0.15_eV_below_the_Fermi_level_at_it_and_0.15_eV_above": [33, 31, 31], "least_and_most_Bader_charge_e": {"between_the_crystals": {"Rh": [-0.02, 0.01]}, "in_the_lower_crystal": {"Rh": 0.0}}}, "structure": {"repeat_in_the_plane_A": [[2.6874, 0.0, 0.0], [1.3437, 4.4566, 0.0]], "lower_crystal": {"fills_the_heights_below_A": 2.927, "vectors_A": [[-2.6874, 0.0, 0.0], [1.3437, -4.4566, 0.0], [1.3437, -2.0257, 1.1459]], "atoms_A": [["Rh", 1.344, 0.0, 6.937]]}, "atoms_between_A": [["Rh", 1.344, 1.62, 3.506], ["Rh", 1.344, 4.054, 4.649], ["Rh", 2.687, 2.03, 5.794], ["Rh", 1.344, 0.005, 6.943], ["Rh", 1.344, 2.438, 8.084], ["Rh", 2.687, 0.413, 9.234], ["Rh", 2.687, 2.836, 10.369], ["Rh", 1.344, 0.814, 11.549], ["Rh", 1.344, 3.253, 12.609], ["Rh", 2.687, 1.224, 13.875], ["Rh", 1.344, 3.253, 15.141], ["Rh", 1.344, 0.814, 16.201], ["Rh", 2.687, 2.836, 17.381], ["Rh", 2.687, 0.413, 18.516], ["Rh", 1.344, 2.438, 19.666], ["Rh", 1.344, 0.005, 20.807], ["Rh", 2.687, 2.03, 21.956], ["Rh", 1.344, 4.054, 23.101], ["Rh", 1.344, 1.62, 24.244]], "upper_crystal": {"fills_the_heights_above_A": 24.823, "vectors_A": [[2.6874, 0.0, 0.0], [-1.3437, 4.4566, 0.0], [-1.3437, 2.0257, 1.1459]], "atoms_A": [["Rh", 1.344, 0.0, 20.812]]}}, "run_times": ["r²SCAN relaxation between two leads, in our DFT code (31 atoms): 23 s on 16 vCPUs (AMD EPYC).", "r²SCAN transmission in our DFT code (45 atoms): 599 s on 32 vCPUs (AMD EPYC).", "PBEsol transmission in our DFT code (45 atoms): 298 s on 32 vCPUs (AMD EPYC).", "LAK transmission in our DFT code (45 atoms): 877 s on 32 vCPUs (AMD EPYC)."]}